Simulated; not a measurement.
{"formula": "Ca4MgS5", "space_group": "Immm", "property": "Seebeck coefficient against doping and temperature", "of": {"carriers": "electrons"}, "method": {"name": "Boltzmann equation at a constant relaxation time, on HSE06's bands with spin–orbit coupling, as our own script fitted them to its levels and r²SCAN's", "program": "The DFT code and BoltzTraP2 26.3.1", "known_error": "In our only tests with gaps over 1 eV in r²SCAN, on three oxides and TiCoSb, whose gaps reach 2.2 eV, it fell short of all 14 measured coefficients, typically by a third. Our checks add no k-points between the lines that a note describes, so a value can occasionally be off by several times what they show, above all where many bands cross near an edge, as in a supercell."}, "notes": ["Each mass is that of one parabolic band with as many electrons and the same conductivity or Seebeck coefficient.", "The values without an axis are for grains of all orientations side by side.", "While one sign of carrier conducts, the coefficient depends on how the relaxation time changes with energy, and not on its length. The second set of values has scattering in proportion to the density of states, which in doped crystals missed measurements by more, nearly always falling short, and sometimes had the wrong sign.", "The highest power factor is sought among the dopings of 10¹⁷ to 10²¹ per cm³ that give the coefficient the carriers' own sign, and leave the Fermi level within 0.5 eV of the gap.", "Doping only moves the Fermi level in the static crystal's bands, which is crude at 10²¹ per cm³. Phonon drag and polarons are left out, and whether the crystal can be so doped or so heated isn't calculated.", "The remaining notes are on the crystal's structure and ground state.", "The gap in r²SCAN is typically 20 to 30% too narrow, by our tests."], "values": {"net_doping_per_cm3": [1e+18, 1e+19, 1e+20, 1e+21], "seebeck_coefficient_microvolt_per_K": {"300 K": [-500, -304, -127, -32], "600 K": [-589, -392, -202, -62], "900 K": [-642, -444, -251, -89]}, "seebeck_coefficient_with_scattering_by_density_of_states_microvolt_per_K": {"300 K": [-456, -261, -93, -16], "600 K": [-542, -345, -159, -33], "900 K": [-593, -395, -204, -52]}, "seebeck_coefficient_by_axis_microvolt_per_K": {"a": {"300 K": [-501, -305, -128, -33], "600 K": [-591, -393, -204, -64], "900 K": [-644, -446, -253, -92]}, "b": {"300 K": [-502, -306, -129, -33], "600 K": [-592, -394, -204, -65], "900 K": [-645, -447, -254, -94]}, "c": {"300 K": [-497, -301, -122, -31], "600 K": [-585, -387, -198, -57], "900 K": [-637, -439, -245, -80]}}, "conductivity_over_relaxation_time_1e18_per_ohm_m_s": {"300 K": [0.065, 0.65, 6.3, 55], "600 K": [0.062, 0.62, 6.1, 54], "900 K": [0.059, 0.59, 5.8, 52]}, "conductivity_over_relaxation_time_by_axis_1e18_per_ohm_m_s": {"a": {"300 K": [0.066, 0.66, 6.5, 58], "600 K": [0.064, 0.64, 6.3, 57], "900 K": [0.062, 0.61, 6.1, 55]}, "b": {"300 K": [0.066, 0.66, 6.6, 59], "600 K": [0.065, 0.65, 6.4, 58], "900 K": [0.063, 0.63, 6.2, 57]}, "c": {"300 K": [0.062, 0.62, 5.9, 49], "600 K": [0.057, 0.57, 5.5, 47], "900 K": [0.054, 0.53, 5.2, 45]}}, "fermi_level_above_the_conduction_band_bottom_eV": {"300 K": [-0.09, -0.02, 0.06, 0.32], "600 K": [-0.23, -0.11, 0.03, 0.31], "900 K": [-0.39, -0.21, -0.02, 0.3]}, "conductivity_mass_in_electron_masses": {"300 K": [0.44, 0.44, 0.45, 0.51], "600 K": [0.46, 0.46, 0.46, 0.52], "900 K": [0.48, 0.48, 0.48, 0.54]}, "seebeck_mass_in_electron_masses": {"300 K": [1.1, 1.1, 1.0, 1.1], "600 K": [1.1, 1.1, 1.1, 1.1], "900 K": [1.1, 1.1, 1.1, 1.0]}, "highest_power_factor_over_relaxation_time_1e10_W_per_m_K2_s": {"300 K": 10, "600 K": 28, "900 K": 48}, "doping_at_that_power_factor_per_cm3": {"300 K": 8e+19, "600 K": 3e+20, "900 K": 4e+20}, "seebeck_coefficient_at_that_power_factor_microvolt_per_K": {"300 K": -140, "600 K": -136, "900 K": -144}, "gap_of_these_bands_eV": 3.5}, "structure": {"cell": {"a": 3.95, "b": 5.636, "c": 19.79}, "sites": [["Ca", "4i", 0, 0, 0.1969], ["Ca", "4i", 0, 0, 0.4019], ["Mg", "2a", 0, 0, 0], ["S", "2d", 0.5, 0, 0.5], ["S", "4j", 0.5, 0, 0.0919], ["S", "4j", 0.5, 0, 0.2992]], "relaxed_in": "r²SCAN", "starting_structure": "a calculated one from the Alexandria database"}, "ground_state": {"method": "r²SCAN", "program": "dft", "energy_above_hull_meV_per_atom": 28, "magnetic_order": "none"}, "notes_on_the_results": {"notes": ["The bands are r²SCAN's, corrected by a fit to HSE06's own levels at 46 k-points. Near the edges the fit misses a point that is left out of it by about 2 meV, on average.", "The bands have a gap of 3.50 eV, against a gap of 2.90 eV in r²SCAN with spin–orbit coupling.", "Within 0.3 eV of their bottom, the conduction bands have minima at the zone-boundary point k = (0.5, 0, 0.5) (2 valleys) and at the zone-boundary point k = (0, 0, 1) (one valley). Here k is in the reciprocal axes of the conventional cell. Valleys with a barrier of under 15 meV between them count as one. Where two bands cross, the interpolation can make the crossing look like a valley.", "The sums count the calculated bands' states within 1.2 eV of the band edges, with BoltzTraP2's limit on the Fermi function's argument (fd._FD_XMAX) set to 60. For the second set, our script finds the mean squared velocity at each energy in bins of 0.005 meV, on up to eight randomly shifted k-meshes.", "BoltzTraP2 interpolated the bands from 500 k-points that symmetry leaves distinct, and misses further points near the edges by about 1 meV. The crystal's lattice planes lie up to 9.9 Å apart, so each k-point near a band edge was put on a line of 16 across the zone, at right angles to those planes. As a check, the sums were repeated with lines of half as many, and with a Fourier series that is smoother from one line to the next, each time with other random shifts. That changes the given tables of Seebeck coefficients and conductivities by 2% or less, with a coefficient's size taken as at least 86 μV/K and at most 500."]}, "run_times": {"this_property": ["r²SCAN+SOC single point with band energies, 4 runs (10 atoms, 40 k-points): from 6 s (bands at 9 k-points) to 32 s (bands at 72 k-points) on 16 vCPUs, summing to 77 s.", "r²SCAN+SOC single point with band energies (10 atoms, 40 k-points, bands at 4 k-points): 16 s on 4 vCPUs (Intel Xeon).", "Gaussian-process model of a hybrid's correction to the bands, 3 runs: 1 s each on 4 vCPUs (AMD EPYC), summing to 3 s.", "HSE06+SOC single point with band energies, 2 runs (10 atoms, 25 k-points, light settings): 46 s (bands at 16 k-points) and 67 s (bands at 21 k-points) on 16 vCPUs (AMD EPYC).", "r²SCAN+SOC single point with band energies, 2 runs (10 atoms, 40 k-points, bands at 161 k-points): 64 s to 2.1 min each on 16 vCPUs (Intel Xeon).", "BoltzTraP2, band interpolation and Boltzmann transport, 3 runs (10 atoms, 11 bands): from 36 s to 47 s (both of those: 500 irreducible k-points) on 4 vCPUs (Intel Xeon), summing to 2.0 min.", "BoltzTraP2, band interpolation and search for valleys (10 atoms, 11 bands, 184 irreducible k-points): 8 s on 4 vCPUs (Intel Xeon).", "Together these used 1.9 vCPU-hours."]}}